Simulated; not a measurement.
{"formula": "Th7Rh3", "space_group": "P6_3mc", "property": "relaxed structure and ground state", "method": {"name": "r²SCAN+D4", "program": "dft", "in_general": "The crystal is relaxed with density functional theory in a plane-wave PAW code, using r²SCAN+D4, with spin. That is r²SCAN, a meta-GGA functional, with the D4 correction for dispersion forces. DFT starts from a learned potential's guess (PET-MAD or PET-OMat) where that lies near the starting structure, and from the starting structure too where the guess goes far. A few collinear magnetic orders are tried wherever a moment survives, and the relaxation keeps the starting symmetry unless such an order lowers it. All this is at 0 K, for perfectly ordered crystals, without zero-point energy, spin–orbit coupling or a Hubbard U. D4 adds an attraction between pairs of atoms, whose strength goes by their elements, their numbers of neighbours and their estimated charges, and a term for triples. For many elements the pairs' strength can change abruptly with the number of neighbours, which put steps of up to 40 meV per atom in the energies of their measured crystals as we scaled the cells. Such steps turned up with Be, Na, Mg, K, Ca, Cr, Mn, Fe, Co, Ni, Rb, Sr, Tc, Ru, Pd, In, Sn, Cs, Ba, Eu, Re, Os, Tl and Pb, though seldom with some of them. Smaller ones, of up to about 7 meV per atom, also turned up with some of the other elements, most often Mo and W."}, "notes": ["Thorium has no stable isotope, so this crystal is radioactive."], "values": {"volume_Å3_per_atom": 26.94, "density_g_per_cm3": 11.91, "formation_energy_eV_per_atom": -0.588, "band_gap_eV": 0.0, "magnetic_order": "none"}, "structure": {"cell": {"a": 9.957, "c": 6.276}, "sites": [["Th", "2b", "1/3", "2/3", 0], ["Th", "6c", 0.1275, 0.8725, 0.1741], ["Th", "6c", 0.4576, 0.5424, 0.4669], ["Rh", "6c", 0.1854, 0.8146, 0.7239]], "relaxed_in": "r²SCAN+D4", "starting_structure": "a measured one from the Crystallography Open Database", "before_relaxation": {"space_group": "P6_3mc", "cell": {"a": 10.028, "c": 6.293}, "sites": [["Th", "2b", "1/3", "2/3", 0], ["Th", "6c", 0.126, 0.874, 0.19], ["Th", "6c", 0.456, 0.544, 0.47], ["Rh", "6c", 0.185, 0.815, 0.75]]}}, "measured": ["Measured at an unlisted temperature: a = 10.028 Å and c = 6.293 Å (Ferro and Rambaldi, Acta Crystallographica 14, 1094, 1961; COD 2310902). The relaxed volume is 1.7% smaller. In the measured cell, the relaxed fractional coordinates put every atom within 0.09 Å of its measured place."], "notes_on_the_results": {"notes": ["Relaxed Th₇Rh₃: space group P6_3mc, 20 atoms in the primitive cell, 26.94 Å³ per atom, 11.91 g/cm³", "Neighbours: Th1 has 3 Rh at 3.08 Å and 12 Th at 3.61 to 3.97 Å. Th2 has 4 Rh (2 at 2.85, 1 at 3.00 and 1 at 3.59 Å) and 11 Th at 3.60 to 3.83 Å. Th3 has 4 Rh (2 at 2.87 and 2 at 3.56 Å, the nearest two 101° apart) and 11 Th at 3.46 to 3.97 Å. Rh has 9 Th (6 at 2.85 to 3.08 and 3 at 3.56 to 3.59 Å).", "Formation energy: −0.588 eV per atom, from fcc Th (space group Fm-3m) and fcc Rh (space group Fm-3m).", "Magnetism: no moments. No lower state came from starting with parallel or opposed spins.", "Band gap (r²SCAN+D4): none, so it is a metal. The density of states at the Fermi level, averaged over about 0.1 eV, is 1.04 per eV per atom."]}, "run_times": {"this_calculation": ["r²SCAN+D4 single point, 2 runs (20 atoms): 36 s (96 k-points, light settings) and 2.5 min (36 k-points, spin-polarised) on 4 vCPUs (AMD EPYC).", "r²SCAN+D4 single point, 10 runs (20 atoms): from 27 s (200 k-points) to 2.5 min (96 k-points, spin-polarised, light settings) on 16 vCPUs, summing to 8.2 min.", "r²SCAN+D4 relaxation (20 atoms, 96 k-points, 8 steps): 45 s on 16 vCPUs (AMD EPYC).", "r²SCAN+D4 single point with band energies (20 atoms, 112 k-points, bands at 72 k-points): 60 s on 16 vCPUs (AMD EPYC).", "Together these used 2.8 vCPU-hours."]}}